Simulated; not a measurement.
{"formula": "CaGe7N10", "space_group": "Pc", "property": "effective masses", "method": {"name": "r²SCAN without spin–orbit coupling or phonons, as the bare bands' conductivity masses, averaged over each edge's carriers at 300 K", "program": "The DFT code and BoltzTraP2 26.3.1", "known_error": "We have no test on bands as narrow as its holes', whose masses depend strongly on the functional, and whose real carriers often hop as small polarons, while in our tests the electrons' masses of 12 semiconductors were 8% off HSE06's."}, "notes": ["A carrier's mass is the harmonic mean over directions.", "The distance to the next band is the least at one k-point, among the states within 0.1 eV of the edge.", "Coordinates of k are in the reciprocal axes of the conventional cell.", "The remaining notes are on the crystal's structure and ground state.", "The gap in r²SCAN is typically 20 to 30% too narrow, by our tests."], "values": {"electron_mass_mₑ": 0.3, "electron_masses_by_direction_mₑ": {"along [101]": 0.28, "at 20° from [10−1]": 0.3, "along b": 0.32}, "electron_density_of_states_mass_mₑ": 0.29, "effective_density_of_conduction_states_at_300_K_per_cm3": 3.9e+18, "conduction_bottom_at": "Γ", "distance_to_the_next_conduction_band_eV": 1.29, "hole_mass_mₑ": 10, "hole_masses_by_direction_mₑ": {"normal to the bc plane": 6.9, "along b": 9.8, "along c": 23}, "hole_density_of_states_mass_mₑ": 11, "effective_density_of_valence_states_at_300_K_per_cm3": 9.1e+20, "valence_top_at": "zone-boundary point k = (0.5, 0, 0)", "distance_to_the_next_valence_band_eV": 0.0}, "structure": {"cell": {"a": 7.145, "b": 7.166, "c": 10.172, "beta": 105.13}, "sites": [["Ca", "2a", -0.0035, 0.0147, -0.0012], ["Ge", "2a", 0.0508, 0.3745, 0.8215], ["Ge", "2a", 0.237, 0.3652, 0.141], ["Ge", "2a", 0.3568, 0.0271, 0.8076], ["Ge", "2a", 0.4147, 0.3696, 0.4454], ["Ge", "2a", 0.5533, 0.025, 0.1145], ["Ge", "2a", 0.6032, 0.3764, 0.7502], ["Ge", "2a", 0.7888, 0.3939, 0.0593], ["N", "2a", 0.0149, 0.3718, 0.0003], ["N", "2a", 0.1327, 0.1394, 0.8063], ["N", "2a", 0.1941, 0.4148, 0.3088], ["N", "2a", 0.3264, 0.1256, 0.1525], ["N", "2a", 0.4023, 0.4591, 0.6108], ["N", "2a", 0.4455, 0.1182, 0.4608], ["N", "2a", 0.583, 0.1252, 0.7697], ["N", "2a", 0.6141, 0.4965, 0.9094], ["N", "2a", 0.7607, 0.153, 0.1016], ["N", "2a", 0.8214, 0.4195, 0.6914]], "relaxed_in": "r²SCAN", "starting_structure": "a calculated one from the Alexandria database"}, "ground_state": {"method": "r²SCAN", "program": "dft", "energy_above_hull_meV_per_atom": 75, "magnetic_order": "none"}, "run_times": {"this_property": ["r²SCAN single point with band energies, 6 runs (36 atoms, 24 k-points): from 33 s (bands at 33 k-points) to 3.1 min (bands at 320 k-points) on 16 vCPUs (AMD EPYC), summing to 11 min.", "BoltzTraP2, band interpolation and Boltzmann transport (36 atoms, 7 bands, 519 irreducible k-points): 12 s on 4 vCPUs (AMD EPYC).", "Together these used 3.0 vCPU-hours."]}}